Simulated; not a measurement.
{"formula": "IrPS", "space_group": "P2_13", "property": "second-order optical susceptibility", "method": {"name": "r²SCAN perturbation theory to third order, for the electrons at low frequency with the ions held", "program": "The DFT code, with our own scripts for the figures over directions", "known_error": "In our tests on 17 crystals with gaps over 1.5 eV in r²SCAN, a main entry was typically 15% from the one measured with infrared light and at worst 3 times it, in NaNO₂, and small entries were far rougher."}, "notes": ["The response has local fields but no excitons, and keeps r²SCAN's own gap, which is about 2.2 eV on its k-mesh, though a mesh can miss the band edges.", "d is half of χ⁽²⁾, in Voigt's notation with x, y and z along a, b and c. Symmetry, and Kleinman's at low frequency, gives the entries that aren't listed, and all change sign in the inverted crystal.", "A powder's d is Kurtz and Perry's root mean square over orientations, which ignores phase matching. The largest d is a size, without its sign.", "A direction in square brackets is a lattice vector's.", "The values leave out spin–orbit coupling.", "The remaining notes are on the crystal's structure and ground state.", "The gap in r²SCAN is typically 20 to 30% too narrow, by our tests."], "structure": {"cell": {"a": 5.667}, "sites": [["Ir", "4a", 0.2562, 0.2562, 0.2562], ["P", "4a", 0.8616, 0.8616, 0.8616], ["S", "4a", 0.64, 0.64, 0.64]], "relaxed_in": "r²SCAN", "starting_structure": "a calculated one from the Materials Project"}, "values": {"powder_d_pm_per_V": 1.53, "largest_d_with_pump_and_harmonic_polarised_alike_pm_per_V": 2.09, "light_polarised_for_that_d": "along [111]", "d_pm_per_V": {"d14": -1.81}, "refractive_index": 3.608, "miller_ratio_pm_per_V": 0.001}, "ground_state": {"method": "r²SCAN", "program": "dft", "energy_above_hull_meV_per_atom": 14, "magnetic_order": "none"}, "notes_on_the_results": {"notes": ["Miller's ratio is the powder's d over the cube of the mean linear susceptibility. The run bounds its own numerical error at 0.01 pm/V in an entry of d.", "The remaining notes are on the crystal's structure and ground state.", "The crystal lies 14 meV per atom above another structure of this formula, one built by analogy with a form of IrSbS, in space group Pca2_1."]}, "run_times": {"this_property": ["r²SCAN DFPT Raman tensors and χ⁽²⁾ with their ground state (12 atoms, 4×4×4 k-mesh, 6×6×6 k-mesh for the density and further k-points of its own for the field's response): 38 s on 16 vCPUs (AMD EPYC)."]}}